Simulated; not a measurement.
{"formula": "MgAl", "space_group": "P4/mmm", "property": "optical response and colour of a metal", "method": {"name": "r²SCAN", "program": "our DFT code", "known_error": "In our tests on 21 metals, its reflectance near 633 nm missed the measured one by 4 percentage points in the median, but by 19 to 28 in copper, TiN and AuAl₂, and in an earlier test by 38 in VN."}, "notes": ["The spectrum is that of independent particles, without local fields or spin–orbit coupling. The free electrons' damping isn't calculated, but taken as 0.1 eV. The transitions between bands are smeared by 0.1 eV, and their lifetimes, which would smooth peaks and dips, are left out.", "A reflectance is a flat surface's at normal incidence, and the colour is that of its mirror reflection in daylight. They and ε are means over polarisations. The film is free-standing and has that mean ε, and the sunlight is AM1.5G. The sphere is far smaller than the wavelength, and a value for a range is a mean over photon energy.", "The lowest plasmon is taken as the first energy at which ε₁ rises through zero with an ε₂ under 2, or under 5 if that zero is sharp. The strongest peak of energy loss can lie far higher. Over 8 eV ε₁ often grazes zero, so the plasmon can be many eV wide, and another zero could have counted. Its energy hasn't been tested against measurement."], "caution": "The crystal's structure or ground state is in some doubt; see the notes after the results.", "values": {"unscreened_plasma_energy_of_free_electrons_eV": 9.5, "least_unscreened_plasma_energy_over_polarisations_eV": 8.89, "polarisation_of_plasmon_and_onset": "none, as they are those of the mean ε", "lowest_plasmon_eV": 13.43, "interband_onset_eV": null, "reflectance_percent": {"450 nm": 86, "550 nm": 85, "633 nm": 82, "650 nm": 80}, "permittivity_at_633_nm": {"ε1": -35, "ε2": 42}, "interband_ε2": {"0.5 eV": 7.6, "0.75 eV": 5.7, "1 eV": 13, "1.25 eV": 24, "1.5 eV": 45, "2 eV": 38, "3 eV": 7.0, "5 eV": 1.3}, "plasmonic_quality_−ε1/ε2_at_633_nm": 0.84, "colour_CIELAB": {"L*": 94, "a*": -1, "b*": -1, "C*": 1}, "sunlight_absorbed_by_an_opaque_piece_percent": 18, "daylight_through_a_10_nm_film_percent": 10, "width_of_hyperbolic_range_eV": 0.0, "absorption_of_a_small_sphere_in_water_um2_per_um3": {"400 to 700 nm": 4.6, "700 to 1350 nm": 2.8}, "mean_interband_ε2_from_800_to_2500_nm": 18}, "structure": {"cell": {"a": 2.979, "c": 4.249}, "sites": [["Mg", "1a", 0, 0, 0], ["Al", "1d", 0.5, 0.5, 0.5]], "relaxed_in": "r²SCAN", "starting_structure": "a calculated one from the Materials Project"}, "ground_state": {"method": "r²SCAN", "program": "our DFT code", "energy_above_hull_meV_per_atom": 24, "magnetic_order": "none"}, "notes_on_the_results": {"notes": ["The free electrons' plasma energy is 9.50 eV (9.8 across c and 8.9 along c). With the transitions between bands, the lowest plasmon lies at 13.43 eV, where the mean ε₁ rises through zero and ε₂, with the free electrons' part, is 0.05.", "Up to 8 eV, the mean ε₂ of the transitions between bands has a local peak of 50 at 1.6 eV. It is already over 1 at 0.3 eV, the lowest energy that is looked at, so no onset is given. A clear window, in which it stays under 1 just above the plasmon, is looked for only where the plasmon lies under 5 eV.", "At 633 nm, by axis, ε is −46 + 29i across c and −14 + 68i along c. Depending on the polarisation, it reflects 86% across c and 74% along c, a contrast of 12 points.", "Between 0.5 and 5 eV, a small sphere of it in water absorbs with its most prominent peak at 1.35 eV, where its cross-section for each volume is 4.5 μm² per μm³ and ε is −6.8 + 18i for the polarisation that absorbs most. By 5 eV that cross-section has risen further, to 65. The sphere's plasmon needs ε₁ near −3.5 and a small ε₂.", "From 1.41 eV to 1.57 eV, ε₁ is negative for one polarisation and positive for another, and that is the widest of several such stretches. But to count as hyperbolic it has to be larger in size than ε₂ in both, and no such range is 0.05 eV wide. Within that stretch it comes nearest at 1.48 eV, where ε is −25 + 55i across c and 6.7 + 31i along c.", "The remaining notes are on the crystal's structure and ground state.", "Only estimates put some other structures of this formula higher, so one may still be lower. They rest on stored DFT results in VASP's r²SCAN, shifted by a fit to the scale of our DFT code's r²SCAN. Only the shift depends on structures that a learned potential relaxed."]}, "run_times": {"this_property": ["Our DFT code, r²SCAN single point with independent-particle optics (2 atoms, 1,400 k-points, 700-point k-mesh for the optics, 20 bands, k·p interpolation between the k-points): 17 s on 4 vCPUs (AMD EPYC)."]}}